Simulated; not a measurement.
{"formula": "Rb2ZrIBr5", "space_group": "I4mm", "property": "band gap", "method": {"name": "HSE06, without phonons or spin–orbit coupling, but for the values that name the coupling", "program": "dft", "known_error": "In our tests on 150 semiconductors to which it gave 1 to 4 eV, HSE06 missed the measured gap by 0.3 eV on average, and was up to about 1 eV too narrow in ionic ones."}, "notes": ["The change that spin–orbit coupling makes to the gap is from HSE06 made self-consistent with it.", "In our tests on 16 gaps under 4 eV, HSE06 with the coupling was 0.2 eV narrower than measured on average, and it can be 1 eV narrower in an ionic crystal."], "values": {"band_gap_eV": 3.21, "gap_type": "direct", "valence_top_at": "Γ", "conduction_bottom_at": "Γ", "least_direct_gap_eV": 3.21, "band_gap_with_spin_orbit_eV": 2.94, "least_direct_gap_with_spin_orbit_eV": 2.94}, "structure": {"cell": {"a": 7.556, "c": 10.971}, "sites": [["Rb", "4b", 0, 0.5, 0], ["Zr", "2a", 0, 0, 0.247], ["I", "2a", 0, 0, 0.5095], ["Br", "2a", 0, 0, 0.0074], ["Br", "8c", 0.2452, 0.2452, 0.2531]], "relaxed_in": "r²SCAN+rVV10", "starting_structure": "a calculated one from the Alexandria database"}, "ground_state": {"method": "r²SCAN+rVV10", "program": "dft", "energy_above_hull_meV_per_atom": 8, "band_gap_eV": 2.53, "band_gap_with_spin_orbit_eV": 2.29, "magnetic_order": "none"}, "run_times": {"this_property": ["HSE06 single point with band energies (9 atoms, 3×3×3 k-mesh, bands at 4 k-points): 31 s on 16 vCPUs (Intel Xeon).", "HSE06 single point (9 atoms, 16 k-points): 16 s on 16 vCPUs (Intel Xeon).", "HSE06+SOC single point (9 atoms, 16 k-points): 48 s on 16 vCPUs (Intel Xeon).", "Together these used 25 vCPU-minutes."]}}